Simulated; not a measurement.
{"formula": "LaTmO3", "space_group": "Pnma", "property": "point defect", "of": {"defect": "Mg on La's site"}, "method": {"name": "r²SCAN supercell at one k-point, searched from several starting structures in PBEsol, corrected for its size, and set against HSE06's band edges", "program": "VASP 6.6.1, with our DFT code for the band edges and the permittivity, and pydefect 0.10.1 for the correction", "known_error": "Twenty-four acceptors' levels were 0.26 eV from measured ones on average, and mostly too deep; formation energies were 0.5 eV off for Schottky and Frenkel pairs, nearly all in halides, and a like calculation of neutral oxygen vacancies was 0.8 eV off."}, "notes": ["Charges from +1 to −1 were calculated, in a supercell of 80 atoms whose images lie 11.7 Å apart. There, at one mean-value k-point, away from Γ, VASP relaxed nine defect structures with PBEsol, and then, with r²SCAN, the best at each charge that the defect held. A relaxation stops, often at its first step in the second functional, once it is predicted to gain under 4 meV more in the first or 8 meV in the second, and that gain is counted. One that runs out of steps may have up to 50 meV left. The size correction (after Kumagai and Oba) uses a static permittivity of 27 to 38 by axis.", "This Mg has no valence electron left to give once the defect's charge is −1, so at +1 the further holes are on the host's atoms. Only the nearest neighbours are listed, so longer bonds may be left out.", "The remaining notes are on the crystal's structure and ground state.", "Tm is calculated as trivalent, with its 4f electrons held in the core, so their moment and levels are left out. Its PAW file is pslibrary's, regenerated with an added f projector that was set by agreement with VASP.", "Tm's empty 4f level may really lie below the conduction band, and narrow the gap.", "The gap in r²SCAN is usually too narrow, unless a real 4f level lies inside it."], "caution": "Some of these results are doubtful; see the notes after them.", "structure": {"cell": {"a": 6.017, "b": 8.394, "c": 5.828}, "sites": [["La", "4c", 0.0487, 0.25, 0.4854], ["Tm", "4a", 0, 0, 0], ["O", "4c", 0.4485, 0.25, 0.6212], ["O", "8d", 0.196, 0.5645, 0.6944]], "relaxed_in": "r²SCAN", "starting_structure": "a calculated one from the Materials Project"}, "values": {"stable_charges": null, "transition_levels": null, "formation_energy_with_fermi_level_at_valence_band_top_eV": null, "formation_energy_with_fermi_level_in_mid_gap_eV": null}, "ground_state": {"method": "r²SCAN", "program": "our DFT code", "energy_above_hull_meV_per_atom": 0, "magnetic_order_without_4f_moments": "none"}, "notes_on_the_results": {"notes": ["The band edges are HSE06's, by our DFT code, 6.4 eV apart. Aligned by the mean electrostatic potential, HSE06's valence-band top lies 0.73 eV below r²SCAN's, and its conduction-band bottom 0.66 eV above r²SCAN's, whose gap is 5.07 eV with the supercell's settings. The 4f electrons of Tm are held in the core, so any band edge, level or trapping that they would bring is left out. Unless it is said below, a deep level stays put while those edges move, so its depth changes by that edge's shift.", "The defect's levels aren't settled, since at a charge of 0 a run didn't finish or didn't settle.", "The study goes on without counting those runs of the defect, so none of the numbers below is settled. As the Fermi level rises through the gap, the defect's charge goes from +1 to 0, then −1. (+1/0) isn't settled: it comes out 0.44 eV above the valence-band top and 6.01 eV below the conduction-band bottom, but would move towards the trapped hole's level by as much as that one is too deep. The crossing (+1/−1) doesn't depend on that, and lies 0.67 eV above the valence-band top. (0/−1) lies 0.90 eV above the valence-band top and 5.55 eV below the conduction-band bottom: its hole traps itself on a single O (one with 1 La and 2 Tm neighbours). That comes from the closed shell's own orbital, counted from the band edge, which avoids the self-interaction that spreads such a carrier. This level moves with that edge, so HSE06's shift is no part of its depth. A missing state could only deepen the acceptor level.", "At a charge of −1, it has 4 O at 1.98 to 2.16 Å, where La had 6 O at 2.37 to 2.77 Å (of which 3 O are now 3.88 to 4.10 Å away), and lies 1.3 Å off the site. At a charge of +1, it has 5 O at 2.00 to 2.57 Å, where La had 6 O at 2.37 to 2.77 Å (of which 1 O is now 3.11 Å away), and lies 0.5 Å off the site, and one O atom has moved 1.2 Å towards the defect's site, and two O have formed a bond of 1.54 Å. At a charge of 0 the defect has the trapped hole. 75% of its orbital is on one O. The O's 2 bonds to Tm, of 2.16 Å, lengthen by 0.12 Å, and its bond to La, of 2.32 Å, lengthens by 0.22 Å.", "Formation energy, not settled: 0.16 eV with the Fermi level in mid-gap (2.04 eV at the valence-band top and −3.07 eV at the conduction-band bottom), under the conditions of growth that favour the defect most, with chemical potentials, counted from the elements at 0 K, of −4.85 eV for Mg and −7.58 eV for La, in equilibrium with O₂ gas at 1000 K and 1 bar, solid Tm₂O₃ from the Materials Project and solid MgO from the Materials Project. Where the energy is below zero, the defect would form until it had moved the Fermi level.", "At a charge of 0 the defect can capture an electron from the conduction-band bottom, which frees 5.55 eV. Its luminescence isn't settled, since its levels aren't, so these numbers are only for information. The atoms then move, by 3.9 amu^½ Å in mass-weighted distance, and give 1.11 eV to phonons, so the emission peaks at 4.43 eV. Of that relaxation, 0.34 eV is the correction for the cell's size, mostly for the ions' polarisation beyond it. The motion and its forces are only those within the cell. By the forces that set off that motion, the phonons' mean energy is 40 meV, and so the Huang–Rhys factor is 28. That makes the band 0.50 eV wide at half its height in the cold, and 0.62 eV at 300 K. The two states' parabolas cross 4.4 eV up, which is the classical barrier to capture without light. Any error in HSE06's gap passes into these energies.", "At a charge of 0 at least one starting structure didn't settle, or rearranged the whole cell, and is left out. Much of the conduction-band bottom lies on La, whose 4f levels r²SCAN misplaces, so the defect's levels are less sure than usual.", "The remaining notes are on the crystal's structure and ground state.", "Learned potentials relaxed some other structures of this formula and put them higher, and DFT didn't calculate them, so one may still be lower."]}, "run_times": {"this_property": ["Our DFT code, r²SCAN single point (20 atoms, 36 k-points): 16 s on 4 vCPUs (Intel Xeon Platinum 8259CL).", "Our DFT code, HSE06 single point with band energies (20 atoms, 24 k-points, bands at 2 k-points): 2.2 min on 16 vCPUs (Intel Xeon).", "Our DFT code, r²SCAN single point with band energies (20 atoms, 64 k-points, bands at 4 k-points): 24 s on 4 vCPUs (Intel Xeon 6975P-C).", "Our DFT code, r²SCAN DFPT Γ-point phonons, permittivity and Born charges with their ground state (20 atoms, 36 k-points, 144-point k-mesh for the field's response in a reduced basis): 3.9 min on 16 vCPUs (AMD EPYC).", "pydefect, finite-size charge corrections, 18 runs: 2 to 3 s each on 4 vCPUs, summing to 45 s.", "Its runs, timed or not, include those on the perfect crystal, and any on an element, but not those behind its hull of competing phases."]}}